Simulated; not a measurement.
{"formula": "Ta2W5Mo5", "space_group": "C2/m", "property": "plasma frequency and Fermi velocity", "method": {"name": "r²SCAN", "program": "The DFT code and BoltzTraP2 26.3.1", "known_error": "In our tests on 28 metals, its plasma frequencies missed the measured ones by 13% in the median and were mostly too high, most of all in the magnets Fe and FeSn, at 1.7 and 2.6 times the measured."}, "notes": ["BoltzTraP2 interpolated the bands from 6588 irreducible k-points. The sums over the Fermi surface are at 300 K, without spin–orbit coupling. The plasma frequency is Drude's, unscreened. All electrons are taken to have one mean free path λ, which isn't calculated. Correlations that make electrons heavier are left out."], "values": {"plasma_frequency_eV": 6.35, "rms_fermi_velocity_1e5_m_per_s": 7.94, "resistivity_times_mean_free_path_1e-16_ohm_m2": 10.4, "lowest_plasma_frequency_eV": 6.03, "highest_plasma_frequency_eV": 6.61, "resistivity_times_mean_free_path_along_best_axis_1e-16_ohm_m2": 9.6, "resistivity_times_mean_free_path_along_worst_axis_1e-16_ohm_m2": 11.6}, "structure": {"cell": {"a": 13.475, "b": 3.18, "c": 10.063, "beta": 116.5}, "sites": [["Ta", "4i", 0.4163, 0, 0.7501], ["W", "2a", 0, 0, 0], ["W", "4i", 0.0857, 0, 0.7502], ["W", "4i", 0.1674, 0, 0.503], ["Mo", "2d", 0, 0.5, 0.5], ["Mo", "4i", 0.2522, 0, 0.2502], ["Mo", "4i", 0.3332, 0, 0.0004]], "relaxed_in": "r²SCAN", "starting_structure": "a calculated one from the Alexandria database"}, "ground_state": {"method": "r²SCAN", "program": "dft", "energy_above_hull_meV_per_atom": 27, "magnetic_order": "none"}, "notes_on_the_results": {"notes": ["The plasma frequency is 6.61 eV along b, 6.40 at 10° from a and 6.03 at 10° from the normal to the ab plane, with a root mean square of 6.35. On their own k-mesh, these sums have 0.39 states per eV and atom at the Fermi level.", "The resistivity times λ is 9.60 × 10⁻¹⁶ Ω m² along b, 10.2 at 6° from [10−1] and 11.6 at 20° from the normal to the ab plane, with a harmonic mean of 10.4."]}, "run_times": {"this_property": ["r²SCAN single point with band energies, 16 runs (12 atoms, 240 k-points): from 12 s (bands at 111 k-points) to 38 s (bands at 774 k-points) on 16 vCPUs (AMD EPYC), summing to 7.0 min.", "BoltzTraP2, band interpolation and Boltzmann transport, 4 runs (12 atoms): from 13 s (8 bands, 111 irreducible k-points) to 50 s (9 bands, 2,378 irreducible k-points) on 4 vCPUs (AMD EPYC), summing to 1.7 min.", "BoltzTraP2, band interpolation and Boltzmann transport (12 atoms, 9 bands, 6,588 irreducible k-points): 2.2 min on 32 vCPUs (AMD EPYC).", "Together these used 3.1 vCPU-hours."]}}